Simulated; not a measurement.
{"material": "amorphous Si₀.₉Ge₀.₁O₂ on 4H-SiC", "family": "amorphous insulators on GaN and silicon carbide", "design": {"channel": "4H-SiC", "host": "Si", "guest": "Ge", "share": 0.1, "nitrogen": 0}, "what": "one periodic stack of amorphous Si₀.₉Ge₀.₁O₂ and 4H-SiC(0001), with two interfaces", "formula": "C120Ge4H24O84Si152", "method": "Quenched from the melt with the learned potential PET-MAD, and partly relaxed in r²SCAN with the channel's inner planes held. The barriers use this stack's line-up, HSE06 edges for the channel, and dielectric-dependent PBE0 edges for the vibrating glass. The channel is two mirrored halves, whose backs are capped with hydrogen and face each other across a gap.", "check_against_measurements": {"summary": "Barriers for holes were compared with 18 photoemission values from three groups, mostly of simple oxides on GaN. A change of insulator within one group's values was 0.63 eV off, against 1.03 eV for predicting no change, but among the metal oxides alone it was hardly better than predicting no change. Barriers for electrons failed the same check (1.6 eV off, no better than no change), and oxynitrides, the interface's own dipole and the other properties are unchecked.", "properties": {"barrier for holes": {"bar": "missed, with an error in a change of 0.63 eV, where 0.5 was allowed and predicting no change gives 1.03", "least_change_taken_as_resolved": "0.65 eV"}}, "failed": {"barrier for electrons": "an error in a change of 1.63 eV, against a bar of 0.50 and 1.60 for predicting no change"}}, "known_limit": "Against 12 measured cases on GaN and SiC, ten of this method's conduction edges were within about 0.8 eV, as often high as low. MgO's was about 3 eV too low, and that of an oxide of Al and Ti 1.5 eV too high. So a change in the barrier for electrons between insulators was no better than predicting none.", "caveats": ["By our own rule, a cell is partly crystallised if its cations' strongest Bragg peak is over half a perfect crystal's. Glassy ones have 0.15 to 0.4 of it, and some lie between.", "The hybrid's gaps of these glasses can miss those of real films by about 2 eV either way. Silica's is 9.9 eV against a measured 8.9 (Afanas'ev and Stesmans, 2000), and MgO's barriers on GaN are 2.3 eV for holes and 0.1 for electrons, against a measured 1.2 and 2.8 (Supardan and colleagues, 2019)."], "against_photoemission": "This very pair wasn't compared. In the check's SiO₂ on 4H-SiC, the insulator's conduction edge over the channel's valence edge is 0.13 eV above one group's measured value, and the barrier for holes is 0.88 eV above one group's measured value. This design may miss by another amount.", "quench_ps": 13.8, "partly_crystallised": false, "strongest_bragg_peak_of_the_cations": 0.28, "barriers_ev": {"electrons": 2.347, "holes": 3.755}, "r2scan_gap_at_one_k_point_ev": 3.134, "largest_force_left_ev_angstrom": 0.04, "structure_from_learned_potential": {"lattice_angstrom": [[9.228, 5.328, 0.0], [-9.228, 5.328, 0.0], [0.0, 0.0, 46.802]], "sites_fractional": [["Si", 0.9987, 0.5033, 0.5837], ["Si", 0.1635, 0.8301, 0.5851], ["Si", 0.9938, 0.9949, 0.5863], ["Si", 0.1565, 0.3372, 0.5869], ["Si", 0.3292, 0.667, 0.5837], ["Si", 0.3309, 0.1635, 0.5861], ["Si", 0.4922, 0.4945, 0.5862], ["Si", 0.6654, 0.8314, 0.5859], ["Si", 0.4967, 0.9993, 0.5858], ["Si", 0.6584, 0.3274, 0.5866], ["Si", 0.8282, 0.6648, 0.5854], ["Si", 0.8299, 0.1689, 0.5845], ["C", 0.1641, 0.6672, 0.5699], ["C", 0.3293, 0.9973, 0.572], ["C", 0.1624, 0.1672, 0.5751], ["C", 0.3278, 0.4976, 0.5726], ["C", 0.4998, 0.8338, 0.573], ["C", 0.4956, 0.3309, 0.5721], ["C", 0.6605, 0.6627, 0.5723], ["C", 0.8307, 0.0001, 0.5723], ["C", 0.6623, 0.165, 0.5718], ["C", 0.8265, 0.4965, 0.5734], ["C", 0.9972, 0.8312, 0.5721], ["C", 0.995, 0.3345, 0.5709], ["Si", 0.1663, 0.667, 0.5307], ["Si", 0.3326, 0.9994, 0.5318], ["Si", 0.1658, 0.1669, 0.5328], ["Si", 0.3321, 0.4991, 0.532], ["Si", 0.5005, 0.8339, 0.532], ["Si", 0.4995, 0.3329, 0.5319], ["Si", 0.6653, 0.6657, 0.5319], ["Si", 0.8329, 0.9999, 0.5319], ["Si", 0.6658, 0.1665, 0.5317], ["Si", 0.8315, 0.4991, 0.5321], ["Si", 0.9997, 0.833, 0.5318], ["Si", 0.9995, 0.3336, 0.5312], ["C", 0.1667, 0.5, 0.5184], ["C", 0.3333, 0.8333, 0.5184], ["C", 0.1667, 1.0, 0.5184], ["C", 0.3333, 0.3333, 0.5184], ["C", 0.5, 0.6667, 0.5184], ["C", 0.5, 0.1667, 0.5184], ["C", 0.6667, 0.5, 0.5184], ["C", 0.8333, 0.8333, 0.5184], ["C", 0.6667, 1.0, 0.5184], ["C", 0.8333, 0.3333, 0.5184], ["C", 0.0, 0.6667, 0.5184], ["C", 0.0, 0.1667, 0.5184], ["Si", 0.1667, 0.5, 0.4779], ["Si", 0.3333, 0.8333, 0.4779], ["Si", 0.1667, 1.0, 0.4779], ["Si", 0.3333, 0.3333, 0.4779], ["Si", 0.5, 0.6667, 0.4779], ["Si", 0.5, 0.1667, 0.4779], ["Si", 0.6667, 0.5, 0.4779], ["Si", 0.8333, 0.8333, 0.4779], ["Si", 0.6667, 1.0, 0.4779], ["Si", 0.8333, 0.3333, 0.4779], ["Si", 0.0, 0.6667, 0.4779], ["Si", 0.0, 0.1667, 0.4779], ["C", 0.1667, 0.6667, 0.4645], ["C", 0.3333, 0.0, 0.4645], ["C", 0.1667, 0.1667, 0.4645], ["C", 0.3333, 0.5, 0.4645], ["C", 0.5, 0.8333, 0.4645], ["C", 0.5, 0.3333, 0.4645], ["C", 0.6667, 0.6667, 0.4645], ["C", 0.8333, 0.0, 0.4645], ["C", 0.6667, 0.1667, 0.4645], ["C", 0.8333, 0.5, 0.4645], ["C", 0.0, 0.8333, 0.4645], ["C", 0.0, 0.3333, 0.4645], ["Si", 0.1667, 0.6667, 0.4241], ["Si", 0.3333, 0.0, 0.4241], ["Si", 0.1667, 0.1667, 0.4241], ["Si", 0.3333, 0.5, 0.4241], ["Si", 0.5, 0.8333, 0.4241], ["Si", 0.5, 0.3333, 0.4241], ["Si", 0.6667, 0.6667, 0.4241], ["Si", 0.8333, 0.0, 0.4241], ["Si", 0.6667, 0.1667, 0.4241], ["Si", 0.8333, 0.5, 0.4241], ["Si", 0.0, 0.8333, 0.4241], ["Si", 0.0, 0.3333, 0.4241], ["C", 1.0, 0.5, 0.4108], ["C", 0.1667, 0.8333, 0.4108], ["C", 0.0, 0.0, 0.4108], ["C", 0.1667, 0.3333, 0.4108], ["C", 0.3333, 0.6667, 0.4108], ["C", 0.3333, 0.1667, 0.4108], ["C", 0.5, 0.5, 0.4108], ["C", 0.6667, 0.8333, 0.4108], ["C", 0.5, 1.0, 0.4108], ["C", 0.6667, 0.3333, 0.4108], ["C", 0.8333, 0.6667, 0.4108], ["C", 0.8333, 0.1667, 0.4108], ["Si", 1.0, 0.5, 0.3703], ["Si", 0.1667, 0.8333, 0.3703], ["Si", 0.0, 0.0, 0.3703], ["Si", 0.1667, 0.3333, 0.3703], ["Si", 0.3333, 0.6667, 0.3703], ["Si", 0.3333, 0.1667, 0.3703], ["Si", 0.5, 0.5, 0.3703], ["Si", 0.6667, 0.8333, 0.3703], ["Si", 0.5, 1.0, 0.3703], ["Si", 0.6667, 0.3333, 0.3703], ["Si", 0.8333, 0.6667, 0.3703], ["Si", 0.8333, 0.1667, 0.3703], ["C", 0.1667, 0.6667, 0.3569], ["C", 0.3333, 0.0, 0.3569], ["C", 0.1667, 0.1667, 0.3569], ["C", 0.3333, 0.5, 0.3569], ["C", 0.5, 0.8333, 0.3569], ["C", 0.5, 0.3333, 0.3569], ["C", 0.6667, 0.6667, 0.3569], ["C", 0.8333, 0.0, 0.3569], ["C", 0.6667, 0.1667, 0.3569], ["C", 0.8333, 0.5, 0.3569], ["C", 0.0, 0.8333, 0.3569], ["C", 0.0, 0.3333, 0.3569], ["H", 0.1667, 0.6667, 0.334], ["H", 0.3333, 0.0, 0.334], ["H", 0.1667, 0.1667, 0.334], ["H", 0.3333, 0.5, 0.334], ["H", 0.5, 0.8333, 0.334], ["H", 0.5, 0.3333, 0.334], ["H", 0.6667, 0.6667, 0.334], ["H", 0.8333, 0.0, 0.334], ["H", 0.6667, 0.1667, 0.334], ["H", 0.8333, 0.5, 0.334], ["H", 0.0, 0.8333, 0.334], ["H", 0.0, 0.3333, 0.334], ["Si", 0.0052, 0.5064, 0.0004], ["Si", 0.1684, 0.8353, 0.0007], ["Si", 0.9996, 0.0125, 0.9983], ["Si", 0.1705, 0.335, 0.9981], ["Si", 0.3344, 0.6706, 0.0009], ["Si", 0.3385, 0.1671, 0.9966], ["Si", 0.5086, 0.5079, 0.9989], ["Si", 0.6684, 0.8381, 0.0025], ["Si", 0.5029, 0.0011, 0.0012], ["Si", 0.6746, 0.3379, 0.0007], ["Si", 0.8359, 0.6738, 0.0003], ["Si", 0.8314, 0.168, 0.0015], ["C", 0.1686, 0.6699, 0.0152], ["C", 0.336, 0.003, 0.0125], ["C", 0.1726, 0.1703, 0.0118], ["C", 0.3366, 0.502, 0.0116], ["C", 0.5, 0.8343, 0.0148], ["C", 0.5029, 0.336, 0.0114], ["C", 0.6696, 0.6712, 0.0143], ["C", 0.8353, 0.0044, 0.0149], ["C", 0.6671, 0.1693, 0.0148], ["C", 0.8385, 0.5069, 0.0136], ["C", 0.0027, 0.8425, 0.0118], ["C", 0.0026, 0.3357, 0.0121], ["Si", 0.1669, 0.6672, 0.0545], ["Si", 0.3338, 0.001, 0.0534], ["Si", 0.1681, 0.1672, 0.0529], ["Si", 0.3338, 0.4999, 0.0531], ["Si", 0.4995, 0.8333, 0.0545], ["Si", 0.4998, 0.3333, 0.0529], ["Si", 0.6669, 0.6671, 0.0542], ["Si", 0.8342, 0.0007, 0.0544], ["Si", 0.6666, 0.167, 0.0544], ["Si", 0.8344, 0.5014, 0.0539], ["Si", 0.0003, 0.8354, 0.0532], ["Si", 0.0007, 0.3337, 0.0534], ["C", 0.1667, 0.5, 0.0671], ["C", 0.3333, 0.8333, 0.0671], ["C", 0.1667, 1.0, 0.0671], ["C", 0.3333, 0.3333, 0.0671], ["C", 0.5, 0.6667, 0.0671], ["C", 0.5, 0.1667, 0.0671], ["C", 0.6667, 0.5, 0.0671], ["C", 0.8333, 0.8333, 0.0671], ["C", 0.6667, 1.0, 0.0671], ["C", 0.8333, 0.3333, 0.0671], ["C", 0.0, 0.6667, 0.0671], ["C", 0.0, 0.1667, 0.0671], ["Si", 0.1667, 0.5, 0.1076], ["Si", 0.3333, 0.8333, 0.1076], ["Si", 0.1667, 1.0, 0.1076], ["Si", 0.3333, 0.3333, 0.1076], ["Si", 0.5, 0.6667, 0.1076], ["Si", 0.5, 0.1667, 0.1076], ["Si", 0.6667, 0.5, 0.1076], ["Si", 0.8333, 0.8333, 0.1076], ["Si", 0.6667, 1.0, 0.1076], ["Si", 0.8333, 0.3333, 0.1076], ["Si", 0.0, 0.6667, 0.1076], ["Si", 0.0, 0.1667, 0.1076], ["C", 0.1667, 0.6667, 0.1211], ["C", 0.3333, 0.0, 0.1211], ["C", 0.1667, 0.1667, 0.1211], ["C", 0.3333, 0.5, 0.1211], ["C", 0.5, 0.8333, 0.1211], ["C", 0.5, 0.3333, 0.1211], ["C", 0.6667, 0.6667, 0.1211], ["C", 0.8333, 0.0, 0.1211], ["C", 0.6667, 0.1667, 0.1211], ["C", 0.8333, 0.5, 0.1211], ["C", 0.0, 0.8333, 0.1211], ["C", 0.0, 0.3333, 0.1211], ["Si", 0.1667, 0.6667, 0.1614], ["Si", 0.3333, 0.0, 0.1614], ["Si", 0.1667, 0.1667, 0.1614], ["Si", 0.3333, 0.5, 0.1614], ["Si", 0.5, 0.8333, 0.1614], ["Si", 0.5, 0.3333, 0.1614], ["Si", 0.6667, 0.6667, 0.1614], ["Si", 0.8333, 0.0, 0.1614], ["Si", 0.6667, 0.1667, 0.1614], ["Si", 0.8333, 0.5, 0.1614], ["Si", 0.0, 0.8333, 0.1614], ["Si", 0.0, 0.3333, 0.1614], ["C", 1.0, 0.5, 0.1747], ["C", 0.1667, 0.8333, 0.1747], ["C", 0.0, 0.0, 0.1747], ["C", 0.1667, 0.3333, 0.1747], ["C", 0.3333, 0.6667, 0.1747], ["C", 0.3333, 0.1667, 0.1747], ["C", 0.5, 0.5, 0.1747], ["C", 0.6667, 0.8333, 0.1747], ["C", 0.5, 1.0, 0.1747], ["C", 0.6667, 0.3333, 0.1747], ["C", 0.8333, 0.6667, 0.1747], ["C", 0.8333, 0.1667, 0.1747], ["Si", 1.0, 0.5, 0.2152], ["Si", 0.1667, 0.8333, 0.2152], ["Si", 0.0, 0.0, 0.2152], ["Si", 0.1667, 0.3333, 0.2152], ["Si", 0.3333, 0.6667, 0.2152], ["Si", 0.3333, 0.1667, 0.2152], ["Si", 0.5, 0.5, 0.2152], ["Si", 0.6667, 0.8333, 0.2152], ["Si", 0.5, 1.0, 0.2152], ["Si", 0.6667, 0.3333, 0.2152], ["Si", 0.8333, 0.6667, 0.2152], ["Si", 0.8333, 0.1667, 0.2152], ["C", 0.1667, 0.6667, 0.2287], ["C", 0.3333, 0.0, 0.2287], ["C", 0.1667, 0.1667, 0.2287], ["C", 0.3333, 0.5, 0.2287], ["C", 0.5, 0.8333, 0.2287], ["C", 0.5, 0.3333, 0.2287], ["C", 0.6667, 0.6667, 0.2287], ["C", 0.8333, 0.0, 0.2287], ["C", 0.6667, 0.1667, 0.2287], ["C", 0.8333, 0.5, 0.2287], ["C", 0.0, 0.8333, 0.2287], ["C", 0.0, 0.3333, 0.2287], ["H", 0.1667, 0.6667, 0.2515], ["H", 0.3333, 0.0, 0.2515], ["H", 0.1667, 0.1667, 0.2515], ["H", 0.3333, 0.5, 0.2515], ["H", 0.5, 0.8333, 0.2515], ["H", 0.5, 0.3333, 0.2515], ["H", 0.6667, 0.6667, 0.2515], ["H", 0.8333, 0.0, 0.2515], ["H", 0.6667, 0.1667, 0.2515], ["H", 0.8333, 0.5, 0.2515], ["H", 0.0, 0.8333, 0.2515], ["H", 0.0, 0.3333, 0.2515], ["O", 0.2161, 0.5705, 0.838], ["Si", 0.959, 0.6875, 0.7265], ["O", 0.9333, 0.3704, 0.664], ["Si", 0.4203, 0.4336, 0.8932], ["O", 0.094, 0.2165, 0.8354], ["O", 0.3105, 0.3022, 0.6643], ["O", 0.2324, 0.4198, 0.7956], ["O", 0.4916, 0.0727, 0.7241], ["O", 0.1004, 0.0982, 0.6977], ["O", 0.5756, 0.5478, 0.8768], ["O", 0.1637, 0.8082, 0.6204], ["O", 0.1771, 0.6856, 0.9193], ["O", 0.9586, 0.1687, 0.7893], ["O", 0.3429, 0.1542, 0.9613], ["Si", 0.8359, 0.2758, 0.7532], ["O", 0.3837, 0.2288, 0.8281], ["O", 0.7986, 0.6695, 0.7215], ["Si", 0.1481, 0.2393, 0.6782], ["O", 0.6722, 0.2418, 0.761], ["Ge", 0.8603, 0.0193, 0.7673], ["O", 0.6926, 0.7289, 0.9218], ["O", 0.1573, 0.3892, 0.69], ["O", 0.3999, 0.2978, 0.9121], ["O", 0.1701, 0.8158, 0.966], ["O", 0.9925, 0.4341, 0.8711], ["Si", 0.5818, 0.6844, 0.8947], ["Si", 0.0142, 0.5623, 0.7853], ["O", 0.1913, 0.1536, 0.7906], ["O", 0.3058, 0.9929, 0.9107], ["Si", 0.5228, 0.0849, 0.7589], ["O", 0.6855, 0.8282, 0.6208], ["O", 0.9989, 0.2563, 0.9175], ["Si", 0.2547, 0.5613, 0.6824], ["O", 0.5386, 0.5315, 0.9644], ["O", 0.5963, 0.5142, 0.6706], ["O", 0.4969, 0.0165, 0.6208], ["Si", 0.6675, 0.9982, 0.9542], ["O", 0.6875, 0.4877, 0.925], ["O", 0.9316, 0.3905, 0.7781], ["Si", 0.4905, 0.1543, 0.635], ["O", 0.5228, 0.9966, 0.9664], ["O", 0.9686, 0.9728, 0.7482], ["O", 0.3883, 0.5763, 0.6634], ["O", 0.1306, 0.1169, 0.9199], ["O", 0.1898, 0.633, 0.7838], ["O", 0.449, 0.3436, 0.7721], ["Si", 0.5463, 0.8121, 0.7812], ["Si", 0.3623, 0.2034, 0.7933], ["Ge", 0.167, 0.8174, 0.899], ["O", 0.9576, 0.5792, 0.7012], ["O", 0.8251, 0.6805, 0.6203], ["Ge", 0.2388, 0.2078, 0.8503], ["O", 0.4827, 0.6883, 0.7575], ["O", 0.0868, 0.8577, 0.7211], ["O", 0.3131, 0.6458, 0.7124], ["O", 0.8381, 0.1907, 0.6193], ["O", 0.3169, 0.6744, 0.966], ["O", 0.4458, 0.716, 0.8079], ["Si", 0.3855, 0.1511, 0.927], ["O", 0.0152, 0.8359, 0.9047], ["Si", 0.0447, 0.9947, 0.8954], ["O", 0.8069, 0.1473, 0.9667], ["Si", 0.8858, 0.4051, 0.6949], ["Si", 0.3934, 0.3157, 0.739], ["O", 0.1662, 0.3232, 0.9627], ["Si", 0.5439, 0.2049, 0.7007], ["O", 0.4179, 0.5733, 0.9084], ["O", 0.632, 0.3008, 0.6216], ["O", 0.7976, 0.1531, 0.877], ["O", 0.1262, 0.3533, 0.6211], ["O", 0.3732, 0.4493, 0.729], ["O", 0.8204, 0.8095, 0.6684], ["Si", 0.1043, 0.0182, 0.7267], ["Si", 0.7468, 0.9927, 0.89], ["O", 0.0299, 0.529, 0.9656], ["Si", 0.2769, 0.5852, 0.806], ["Si", 0.063, 0.1889, 0.9413], ["Si", 0.6948, 0.3444, 0.9325], ["O", 0.9698, 0.9642, 0.621], ["O", 0.8917, 0.9816, 0.8894], ["Si", 0.0753, 0.5751, 0.8496], ["O", 0.1794, 0.6395, 0.6653], ["O", 0.9706, 0.6403, 0.7596], ["Si", 0.4412, 0.4636, 0.6548], ["O", 0.9847, 0.5724, 0.8201], ["O", 0.312, 0.6727, 0.618], ["O", 0.3494, 0.1539, 0.6207], ["O", 0.7993, 0.1096, 0.7459], ["O", 0.5011, 0.3156, 0.7151], ["O", 0.6214, 0.834, 0.8778], ["O", 0.7123, 0.3086, 0.6938], ["Si", 0.9109, 0.3029, 0.8944], ["O", 0.0031, 0.1698, 0.6587], ["O", 0.9242, 0.3533, 0.7243], ["Si", 0.6859, 0.6112, 0.9444], ["Si", 0.4397, 0.6237, 0.7265], ["O", 0.829, 0.3568, 0.9155], ["Si", 0.8259, 0.8227, 0.6342], ["Si", 0.1195, 0.2483, 0.8017], ["O", 0.2568, 0.1497, 0.7388], ["Si", 0.168, 0.6648, 0.6319], ["O", 0.0192, 0.5278, 0.6184], ["O", 0.527, 0.9457, 0.7711], ["O", 0.5821, 0.714, 0.707], ["O", 0.4045, 0.0879, 0.7808], ["O", 0.6807, 0.9973, 0.9208], ["O", 0.1336, 0.7317, 0.8655], ["Ge", 0.702, 0.6701, 0.6915], ["O", 0.4745, 0.1413, 0.6692], ["O", 0.1544, 0.0421, 0.868], ["O", 0.8255, 0.6803, 0.9656], ["O", 0.554, 0.193, 0.9245], ["Si", 0.9729, 0.2808, 0.6409], ["O", 0.7037, 0.3439, 0.967], ["O", 0.6674, 0.8572, 0.9679], ["O", 0.4751, 0.4769, 0.6208], ["Si", 0.1739, 0.6739, 0.9533], ["O", 0.72, 0.8743, 0.7857], ["O", 0.2932, 0.3619, 0.8703], ["O", 0.9882, 0.0485, 0.9642]]}, "structure_after_r2scan": {"lattice_angstrom": [[9.228, 5.328, 0.0], [-9.228, 5.328, 0.0], [0.0, 0.0, 46.802]], "sites_fractional": [["Si", 0.0002, 0.5025, 0.584], ["Si", 0.165, 0.8291, 0.5853], ["Si", 0.9945, 0.9935, 0.5863], ["Si", 0.1584, 0.3355, 0.5865], ["Si", 0.3306, 0.6657, 0.5837], ["Si", 0.3321, 0.1626, 0.586], ["Si", 0.4937, 0.4938, 0.586], ["Si", 0.6663, 0.8306, 0.5858], ["Si", 0.4979, 0.9983, 0.5855], ["Si", 0.6598, 0.3266, 0.5865], ["Si", 0.8293, 0.6641, 0.5855], ["Si", 0.8315, 0.1674, 0.5846], ["C", 0.1653, 0.6662, 0.57], ["C", 0.3301, 0.9964, 0.5719], ["C", 0.1633, 0.1658, 0.5751], ["C", 0.3294, 0.497, 0.5726], ["C", 0.5006, 0.8327, 0.573], ["C", 0.4967, 0.3304, 0.5721], ["C", 0.6615, 0.6619, 0.5723], ["C", 0.8316, 0.9992, 0.5723], ["C", 0.6641, 0.1643, 0.5719], ["C", 0.8281, 0.4961, 0.5736], ["C", 0.9986, 0.8303, 0.5722], ["C", 0.9961, 0.3338, 0.571], ["Si", 0.1664, 0.6668, 0.5309], ["Si", 0.3326, 0.9991, 0.5318], ["Si", 0.166, 0.1665, 0.5327], ["Si", 0.3323, 0.499, 0.532], ["Si", 0.5007, 0.8337, 0.532], ["Si", 0.4996, 0.3328, 0.532], ["Si", 0.6654, 0.6655, 0.532], ["Si", 0.833, 0.9997, 0.5319], ["Si", 0.6662, 0.1663, 0.5318], ["Si", 0.8318, 0.4989, 0.5322], ["Si", 0.0001, 0.8328, 0.5319], ["Si", 0.9996, 0.3336, 0.5313], ["C", 0.1667, 0.5, 0.5184], ["C", 0.3333, 0.8333, 0.5184], ["C", 0.1667, 1.0, 0.5184], ["C", 0.3333, 0.3333, 0.5184], ["C", 0.5, 0.6667, 0.5184], ["C", 0.5, 0.1667, 0.5184], ["C", 0.6667, 0.5, 0.5184], ["C", 0.8333, 0.8333, 0.5184], ["C", 0.6667, 1.0, 0.5184], ["C", 0.8333, 0.3333, 0.5184], ["C", 0.0, 0.6667, 0.5184], ["C", 0.0, 0.1667, 0.5184], ["Si", 0.1667, 0.5, 0.4779], ["Si", 0.3333, 0.8333, 0.4779], ["Si", 0.1667, 1.0, 0.4779], ["Si", 0.3333, 0.3333, 0.4779], ["Si", 0.5, 0.6667, 0.4779], ["Si", 0.5, 0.1667, 0.4779], ["Si", 0.6667, 0.5, 0.4779], ["Si", 0.8333, 0.8333, 0.4779], ["Si", 0.6667, 1.0, 0.4779], ["Si", 0.8333, 0.3333, 0.4779], ["Si", 0.0, 0.6667, 0.4779], ["Si", 0.0, 0.1667, 0.4779], ["C", 0.1667, 0.6667, 0.4645], ["C", 0.3333, 0.0, 0.4645], ["C", 0.1667, 0.1667, 0.4645], ["C", 0.3333, 0.5, 0.4645], ["C", 0.5, 0.8333, 0.4645], ["C", 0.5, 0.3333, 0.4645], ["C", 0.6667, 0.6667, 0.4645], ["C", 0.8333, 0.0, 0.4645], ["C", 0.6667, 0.1667, 0.4645], ["C", 0.8333, 0.5, 0.4645], ["C", 0.0, 0.8333, 0.4645], ["C", 0.0, 0.3333, 0.4645], ["Si", 0.1667, 0.6667, 0.4241], ["Si", 0.3333, 0.0, 0.4241], ["Si", 0.1667, 0.1667, 0.4241], ["Si", 0.3333, 0.5, 0.4241], ["Si", 0.5, 0.8333, 0.4241], ["Si", 0.5, 0.3333, 0.4241], ["Si", 0.6667, 0.6667, 0.4241], ["Si", 0.8333, 0.0, 0.4241], ["Si", 0.6667, 0.1667, 0.4241], ["Si", 0.8333, 0.5, 0.4241], ["Si", 0.0, 0.8333, 0.4241], ["Si", 0.0, 0.3333, 0.4241], ["C", 1.0, 0.5, 0.4108], ["C", 0.1667, 0.8333, 0.4108], ["C", 0.0, 0.0, 0.4108], ["C", 0.1667, 0.3333, 0.4108], ["C", 0.3333, 0.6667, 0.4108], ["C", 0.3333, 0.1667, 0.4108], ["C", 0.5, 0.5, 0.4108], ["C", 0.6667, 0.8333, 0.4108], ["C", 0.5, 1.0, 0.4108], ["C", 0.6667, 0.3333, 0.4108], ["C", 0.8333, 0.6667, 0.4108], ["C", 0.8333, 0.1667, 0.4108], ["Si", 1.0, 0.5, 0.3703], ["Si", 0.1667, 0.8333, 0.3703], ["Si", 0.0, 0.0, 0.3703], ["Si", 0.1667, 0.3333, 0.3703], ["Si", 0.3333, 0.6667, 0.3703], ["Si", 0.3333, 0.1667, 0.3703], ["Si", 0.5, 0.5, 0.3703], ["Si", 0.6667, 0.8333, 0.3703], ["Si", 0.5, 1.0, 0.3703], ["Si", 0.6667, 0.3333, 0.3703], ["Si", 0.8333, 0.6667, 0.3703], ["Si", 0.8333, 0.1667, 0.3703], ["C", 0.1667, 0.6667, 0.3569], ["C", 0.3333, 0.0, 0.3569], ["C", 0.1667, 0.1667, 0.3569], ["C", 0.3333, 0.5, 0.3569], ["C", 0.5, 0.8333, 0.3569], ["C", 0.5, 0.3333, 0.3569], ["C", 0.6667, 0.6667, 0.3569], ["C", 0.8333, 0.0, 0.3569], ["C", 0.6667, 0.1667, 0.3569], ["C", 0.8333, 0.5, 0.3569], ["C", 0.0, 0.8333, 0.3569], ["C", 0.0, 0.3333, 0.3569], ["H", 0.1667, 0.6667, 0.334], ["H", 0.3333, 0.0, 0.334], ["H", 0.1667, 0.1667, 0.334], ["H", 0.3333, 0.5, 0.334], ["H", 0.5, 0.8333, 0.334], ["H", 0.5, 0.3333, 0.334], ["H", 0.6667, 0.6667, 0.334], ["H", 0.8333, 0.0, 0.334], ["H", 0.6667, 0.1667, 0.334], ["H", 0.8333, 0.5, 0.334], ["H", 0.0, 0.8333, 0.334], ["H", 0.0, 0.3333, 0.334], ["Si", 0.0042, 0.5043, 0.0004], ["Si", 0.1681, 0.8335, 0.0006], ["Si", 0.9995, 0.0098, 0.9985], ["Si", 0.1699, 0.333, 0.9982], ["Si", 0.3343, 0.6687, 0.001], ["Si", 0.3385, 0.1656, 0.9966], ["Si", 0.5079, 0.5057, 0.999], ["Si", 0.668, 0.8359, 0.0025], ["Si", 0.5027, 0.9992, 0.001], ["Si", 0.6744, 0.3358, 0.0007], ["Si", 0.8351, 0.6715, 0.0004], ["Si", 0.831, 0.1659, 0.0013], ["C", 0.1682, 0.6683, 0.0151], ["C", 0.3357, 0.0013, 0.0123], ["C", 0.1726, 0.1687, 0.0118], ["C", 0.3364, 0.5003, 0.0117], ["C", 0.4997, 0.8327, 0.0148], ["C", 0.5029, 0.3344, 0.0113], ["C", 0.6691, 0.6696, 0.0143], ["C", 0.8352, 0.0026, 0.0148], ["C", 0.667, 0.1677, 0.0147], ["C", 0.8378, 0.505, 0.0136], ["C", 0.0025, 0.8403, 0.0117], ["C", 0.0021, 0.334, 0.012], ["Si", 0.1668, 0.6669, 0.0544], ["Si", 0.3338, 0.0005, 0.0533], ["Si", 0.1681, 0.1668, 0.0529], ["Si", 0.3338, 0.4995, 0.0531], ["Si", 0.4994, 0.8329, 0.0544], ["Si", 0.4998, 0.3329, 0.0529], ["Si", 0.6668, 0.6669, 0.0541], ["Si", 0.834, 0.0004, 0.0543], ["Si", 0.6665, 0.1666, 0.0543], ["Si", 0.8344, 0.5011, 0.0538], ["Si", 0.0003, 0.835, 0.0531], ["Si", 0.0004, 0.3332, 0.0533], ["C", 0.1667, 0.5, 0.0671], ["C", 0.3333, 0.8333, 0.0671], ["C", 0.1667, 1.0, 0.0671], ["C", 0.3333, 0.3333, 0.0671], ["C", 0.5, 0.6667, 0.0671], ["C", 0.5, 0.1667, 0.0671], ["C", 0.6667, 0.5, 0.0671], ["C", 0.8333, 0.8333, 0.0671], ["C", 0.6667, 1.0, 0.0671], ["C", 0.8333, 0.3333, 0.0671], ["C", 0.0, 0.6667, 0.0671], ["C", 0.0, 0.1667, 0.0671], ["Si", 0.1667, 0.5, 0.1076], ["Si", 0.3333, 0.8333, 0.1076], ["Si", 0.1667, 1.0, 0.1076], ["Si", 0.3333, 0.3333, 0.1076], ["Si", 0.5, 0.6667, 0.1076], ["Si", 0.5, 0.1667, 0.1076], ["Si", 0.6667, 0.5, 0.1076], ["Si", 0.8333, 0.8333, 0.1076], ["Si", 0.6667, 1.0, 0.1076], ["Si", 0.8333, 0.3333, 0.1076], ["Si", 0.0, 0.6667, 0.1076], ["Si", 0.0, 0.1667, 0.1076], ["C", 0.1667, 0.6667, 0.1211], ["C", 0.3333, 0.0, 0.1211], ["C", 0.1667, 0.1667, 0.1211], ["C", 0.3333, 0.5, 0.1211], ["C", 0.5, 0.8333, 0.1211], ["C", 0.5, 0.3333, 0.1211], ["C", 0.6667, 0.6667, 0.1211], ["C", 0.8333, 0.0, 0.1211], ["C", 0.6667, 0.1667, 0.1211], ["C", 0.8333, 0.5, 0.1211], ["C", 0.0, 0.8333, 0.1211], ["C", 0.0, 0.3333, 0.1211], ["Si", 0.1667, 0.6667, 0.1614], ["Si", 0.3333, 0.0, 0.1614], ["Si", 0.1667, 0.1667, 0.1614], ["Si", 0.3333, 0.5, 0.1614], ["Si", 0.5, 0.8333, 0.1614], ["Si", 0.5, 0.3333, 0.1614], ["Si", 0.6667, 0.6667, 0.1614], ["Si", 0.8333, 0.0, 0.1614], ["Si", 0.6667, 0.1667, 0.1614], ["Si", 0.8333, 0.5, 0.1614], ["Si", 0.0, 0.8333, 0.1614], ["Si", 0.0, 0.3333, 0.1614], ["C", 1.0, 0.5, 0.1747], ["C", 0.1667, 0.8333, 0.1747], ["C", 0.0, 0.0, 0.1747], ["C", 0.1667, 0.3333, 0.1747], ["C", 0.3333, 0.6667, 0.1747], ["C", 0.3333, 0.1667, 0.1747], ["C", 0.5, 0.5, 0.1747], ["C", 0.6667, 0.8333, 0.1747], ["C", 0.5, 1.0, 0.1747], ["C", 0.6667, 0.3333, 0.1747], ["C", 0.8333, 0.6667, 0.1747], ["C", 0.8333, 0.1667, 0.1747], ["Si", 1.0, 0.5, 0.2152], ["Si", 0.1667, 0.8333, 0.2152], ["Si", 0.0, 0.0, 0.2152], ["Si", 0.1667, 0.3333, 0.2152], ["Si", 0.3333, 0.6667, 0.2152], ["Si", 0.3333, 0.1667, 0.2152], ["Si", 0.5, 0.5, 0.2152], ["Si", 0.6667, 0.8333, 0.2152], ["Si", 0.5, 1.0, 0.2152], ["Si", 0.6667, 0.3333, 0.2152], ["Si", 0.8333, 0.6667, 0.2152], ["Si", 0.8333, 0.1667, 0.2152], ["C", 0.1667, 0.6667, 0.2287], ["C", 0.3333, 0.0, 0.2287], ["C", 0.1667, 0.1667, 0.2287], ["C", 0.3333, 0.5, 0.2287], ["C", 0.5, 0.8333, 0.2287], ["C", 0.5, 0.3333, 0.2287], ["C", 0.6667, 0.6667, 0.2287], ["C", 0.8333, 0.0, 0.2287], ["C", 0.6667, 0.1667, 0.2287], ["C", 0.8333, 0.5, 0.2287], ["C", 0.0, 0.8333, 0.2287], ["C", 0.0, 0.3333, 0.2287], ["H", 0.1667, 0.6667, 0.2515], ["H", 0.3333, 0.0, 0.2515], ["H", 0.1667, 0.1667, 0.2515], ["H", 0.3333, 0.5, 0.2515], ["H", 0.5, 0.8333, 0.2515], ["H", 0.5, 0.3333, 0.2515], ["H", 0.6667, 0.6667, 0.2515], ["H", 0.8333, 0.0, 0.2515], ["H", 0.6667, 0.1667, 0.2515], ["H", 0.8333, 0.5, 0.2515], ["H", 0.0, 0.8333, 0.2515], ["H", 0.0, 0.3333, 0.2515], ["O", 0.2225, 0.5672, 0.839], ["Si", 0.9672, 0.6787, 0.7261], ["O", 0.9418, 0.3652, 0.6639], ["Si", 0.4267, 0.4251, 0.8907], ["O", 0.0949, 0.1868, 0.8349], ["O", 0.3179, 0.3003, 0.6645], ["O", 0.2394, 0.4069, 0.7984], ["O", 0.4992, 0.0601, 0.7227], ["O", 0.1077, 0.0973, 0.6984], ["O", 0.5866, 0.5434, 0.8762], ["O", 0.1679, 0.807, 0.6207], ["O", 0.1792, 0.6802, 0.9194], ["O", 0.9674, 0.1614, 0.7883], ["O", 0.3443, 0.1529, 0.9612], ["Si", 0.8409, 0.2626, 0.7531], ["O", 0.3823, 0.1938, 0.8273], ["O", 0.8071, 0.6601, 0.7208], ["Si", 0.1554, 0.237, 0.6783], ["O", 0.6754, 0.2214, 0.7613], ["Ge", 0.8676, 0.0084, 0.767], ["O", 0.6879, 0.721, 0.9218], ["O", 0.164, 0.3871, 0.6899], ["O", 0.4003, 0.2906, 0.9108], ["O", 0.1698, 0.8129, 0.9658], ["O", 0.9956, 0.4283, 0.8711], ["Si", 0.5841, 0.6767, 0.8938], ["Si", 0.0211, 0.5523, 0.785], ["O", 0.1978, 0.1422, 0.7891], ["O", 0.3088, 0.9869, 0.9112], ["Si", 0.5265, 0.0653, 0.7575], ["O", 0.6864, 0.8268, 0.6208], ["O", 0.0014, 0.2513, 0.9174], ["Si", 0.2627, 0.5599, 0.6827], ["O", 0.5373, 0.527, 0.9644], ["O", 0.6022, 0.5085, 0.6705], ["O", 0.4984, 0.0144, 0.6205], ["Si", 0.6667, 0.9938, 0.954], ["O", 0.6893, 0.4834, 0.9251], ["O", 0.9332, 0.3808, 0.7778], ["Si", 0.4922, 0.152, 0.6346], ["O", 0.523, 0.9937, 0.9662], ["O", 0.9776, 0.9626, 0.7482], ["O", 0.3972, 0.5756, 0.664], ["O", 0.1331, 0.1131, 0.9201], ["O", 0.1958, 0.6166, 0.784], ["O", 0.4566, 0.3258, 0.7722], ["Si", 0.5515, 0.7953, 0.7811], ["Si", 0.3658, 0.1816, 0.7923], ["Ge", 0.1691, 0.812, 0.8993], ["O", 0.9656, 0.5686, 0.7013], ["O", 0.8262, 0.6793, 0.6204], ["Ge", 0.244, 0.1852, 0.8496], ["O", 0.4856, 0.6631, 0.7591], ["O", 0.0932, 0.8489, 0.7199], ["O", 0.3203, 0.6362, 0.7135], ["O", 0.8428, 0.1853, 0.6195], ["O", 0.3163, 0.6711, 0.9662], ["O", 0.4523, 0.706, 0.8085], ["Si", 0.3868, 0.1466, 0.9271], ["O", 0.0167, 0.828, 0.9065], ["Si", 0.046, 0.9861, 0.8966], ["O", 0.8064, 0.1425, 0.9664], ["Si", 0.8924, 0.3948, 0.6947], ["Si", 0.4015, 0.302, 0.7391], ["O", 0.1664, 0.3201, 0.9628], ["Si", 0.551, 0.1955, 0.7001], ["O", 0.4164, 0.562, 0.9052], ["O", 0.6335, 0.2988, 0.6215], ["O", 0.8015, 0.1463, 0.8769], ["O", 0.1304, 0.3503, 0.6209], ["O", 0.3747, 0.4317, 0.7292], ["O", 0.82, 0.8066, 0.6685], ["Si", 0.1118, 0.0092, 0.7261], ["Si", 0.7493, 0.9857, 0.8901], ["O", 0.0289, 0.5269, 0.9656], ["Si", 0.2832, 0.5741, 0.8071], ["Si", 0.065, 0.1851, 0.9416], ["Si", 0.697, 0.3402, 0.9326], ["O", 0.9699, 0.9625, 0.621], ["O", 0.8937, 0.9734, 0.8901], ["Si", 0.0795, 0.5699, 0.8498], ["O", 0.1886, 0.6395, 0.6657], ["O", 0.9823, 0.6343, 0.7592], ["Si", 0.4477, 0.4617, 0.6546], ["O", 0.992, 0.5656, 0.8197], ["O", 0.3148, 0.67, 0.6181], ["O", 0.3513, 0.1525, 0.6206], ["O", 0.8079, 0.0977, 0.7452], ["O", 0.5142, 0.308, 0.7158], ["O", 0.625, 0.8278, 0.8772], ["O", 0.7192, 0.2965, 0.6931], ["Si", 0.9129, 0.2969, 0.8943], ["O", 0.0113, 0.1661, 0.6588], ["O", 0.9288, 0.3416, 0.7242], ["Si", 0.6843, 0.6053, 0.9446], ["Si", 0.4429, 0.6068, 0.7275], ["O", 0.8292, 0.3495, 0.9152], ["Si", 0.8264, 0.8211, 0.6342], ["Si", 0.1261, 0.2338, 0.8019], ["O", 0.2679, 0.1344, 0.7381], ["Si", 0.1725, 0.6639, 0.6322], ["O", 0.0234, 0.5274, 0.6189], ["O", 0.5289, 0.9237, 0.7687], ["O", 0.5877, 0.7007, 0.7088], ["O", 0.4062, 0.0658, 0.7792], ["O", 0.68, 0.9905, 0.9205], ["O", 0.1345, 0.7266, 0.8657], ["Ge", 0.7079, 0.6636, 0.6915], ["O", 0.4776, 0.1374, 0.6689], ["O", 0.1565, 0.0264, 0.8694], ["O", 0.8238, 0.6766, 0.9656], ["O", 0.5556, 0.1895, 0.9244], ["Si", 0.979, 0.2748, 0.6406], ["O", 0.7057, 0.3402, 0.967], ["O", 0.6668, 0.8536, 0.9678], ["O", 0.478, 0.4761, 0.6207], ["Si", 0.1737, 0.6707, 0.9535], ["O", 0.7264, 0.8636, 0.7853], ["O", 0.3119, 0.3522, 0.8655], ["O", 0.9897, 0.045, 0.9643]]}, "definitions": "The barrier for holes is the channel's valence edge less the insulator's, and that for electrons is the insulator's conduction edge less the channel's. By our own rule, the glass's valence edge passes over one filled level for every 20 anions, which in oxides usually puts it 0.2 to 0.7 eV under the highest, and with nitrogen can put it further. Its conduction edge passes over up to as many empty levels that are spread over fewer than ten atoms.", "run_times": ["r²SCAN and HSE06 on the channel's crystal (8 atoms): 8 s on 16 vCPUs (Intel Xeon).", "melt, quench and vibrations of the glass with PET-MAD, 6 runs (117 atoms): 914 to 1,904 s each on 4 vCPUs (AMD EPYC, Intel Xeon).", "r²SCAN relaxation of the glass in the DFT code, 6 runs (117 atoms): 102 to 720 s each on 16 vCPUs (AMD EPYC, Intel Xeon).", "levels of the glass in the DFT code, once with HSE06 and twice with dielectric-dependent PBE0, 6 runs (117 atoms): 226 to 558 s each on 16 vCPUs (AMD EPYC, Intel Xeon).", "melt and quench of the insulator on the channel with PET-MAD, 10 runs (288 atoms): 1,011 to 1,777 s each on 16 vCPUs (AMD EPYC).", "r²SCAN relaxation of the stack in the DFT code, 10 runs (384 atoms): 192 to 573 s each on 16 vCPUs (Intel Xeon)."]}